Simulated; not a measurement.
{"formula": "RbBiGeS4", "space_group": "P2_1/c", "property": "the band gap in LAK, TASK, mTASK or HLE17, semilocal stand-ins for a hybrid", "method": {"name": "a meta-GGA made for gaps, starting from the crystal as relaxed in r²SCAN+rVV10", "program": "VASP 6.6.1", "settings": {"functional": "mTASK"}, "run_in": "mTASK", "in_general": "Each meta-GGA is self-consistent on the ground state's structure and magnetic order, without spin–orbit coupling. Against measured gaps, our mean signed errors for s–p semiconductors and for insulators over 4.5 eV were: TASK +0.1 and −0.5 eV, mTASK +0.4 and +0.5, LAK −0.2 and −2.4, HLE17 −0.3 and −1.7, and r²SCAN −0.6 and −2.5. All were low for oxides with empty d shells, and TASK averaged −0.7 in oxides and fluorides. VASP gives the levels, and our own scripts find the band edges. Any check in GPAW calls Libxc through a wrapper of our own for LAK and HLE17, and makes some of its PAW files afresh.", "caveats": ["With Tl, Pb or Bi, mTASK's gaps lay 1.0 eV over the measured ones on average in our six tests, partly for want of spin–orbit coupling."]}, "notes": ["With Tl, Pb or Bi, mTASK's gaps lay 1.0 eV over the measured ones on average in our six tests, partly for want of spin–orbit coupling."], "values": {"band_gap_in_mTASK_in_eV": 2.9, "excess_of_the_least_direct_gap_over_the_band_gap_in_mTASK_in_eV": 0.07}, "structure": {"cell": {"a": 6.57, "b": 6.784, "c": 17.804, "beta": 108.32}, "sites": [["Rb", "4e", 0.225, 0.2505, 0.466], ["Bi", "4e", 0.2626, 0.2052, 0.2205], ["Ge", "4e", 0.2936, 0.7306, 0.8413], ["S", "4e", 0.0859, 0.7527, 0.4167], ["S", "4e", 0.0858, 0.6734, 0.7174], ["S", "4e", 0.4735, 0.5124, 0.1355], ["S", "4e", 0.5025, 0.0037, 0.1445]], "relaxed_in": "r²SCAN+rVV10", "starting_structure": "a measured one from the Crystallography Open Database"}, "notes_on_the_results": {"notes": ["Band gap in mTASK, by VASP, on the structure that r²SCAN+rVV10 gave: 2.90 eV, indirect, from a point near k = (0.2, 0.18, −0.45) to the zone-boundary point k = (0.5, 0, 0). The least direct gap is 2.97 eV, at the zone-boundary point k = (0.5, 0, 0). Here k is in the reciprocal axes of the conventional cell.", "Band gap in r²SCAN+rVV10 itself, by our DFT code in the ground state: 2.11 eV, indirect, from a point near k = (0.21, 0.17, −0.46) to the zone-boundary point k = (0.5, 0, 0)."]}, "run_times": {"this_calculation": ["VASP, mTASK ground state and band-edge search (28 atoms, 12 k-points): 48 min on 16 vCPUs (AMD EPYC)."]}}